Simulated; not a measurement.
{"formula": "ErNiSb", "space_group": "F-43m", "property": "band gap", "method": {"name": "HSE06, without phonons or spin–orbit coupling, but for the values that name the coupling", "program": "our DFT code", "known_error": "In our tests on eight compounds of Cr, Fe, Co or Ni without moments, HSE06's gap was always wider than the measured one, by 0.5 to 2.3 eV, about as much as it lay above plain r²SCAN's."}, "notes": ["HSE06's band edges were sought on its k-mesh, at points where the ground state's bands lie at or near their edges, and where its own levels pointed to a narrower gap. So a place that symmetry doesn't fix is usually taken from those bands, and is only rough.", "Real 4f levels can lie within the gap, and absorb light below it.", "Coordinates of k are in the reciprocal axes of the conventional cell.", "The remaining notes are on the crystal's structure and ground state.", "Er is calculated as trivalent, with its 4f electrons held in the core, so their moment and levels are left out. Its PAW file is pslibrary's, regenerated with an added f projector that was set by agreement with VASP.", "The ground state's values with spin–orbit coupling are our DFT code's without it, plus the changes that VASP finds in r²SCAN, since our DFT code can't add it with our PAW files that hold 4f electrons in the core."], "values": {"band_gap_eV": 0.42, "gap_type": "indirect", "valence_top_at": "Γ", "conduction_bottom_at": "X", "least_direct_gap_eV": 1.54, "least_direct_gap_at": "near k = (0.17, 0.06, 0)", "band_gap_with_spin_orbit_eV": 0.41, "least_direct_gap_with_spin_orbit_eV": 1.46}, "structure": {"cell": {"a": 6.268}, "sites": [["Er", "4a", 0, 0, 0], ["Ni", "4c", 0.25, 0.25, 0.25], ["Sb", "4b", 0.5, 0.5, 0.5]], "relaxed_in": "r²SCAN", "starting_structure": "a measured one from the Crystallography Open Database"}, "ground_state": {"method": "r²SCAN", "program": "our DFT code", "energy_above_hull_meV_per_atom": 0, "band_gap_eV": 0.38, "band_gap_with_spin_orbit_eV": 0.37, "magnetic_order_without_4f_moments": "none"}, "notes_on_the_results": {"notes": ["The gap with spin–orbit coupling is HSE06's, less the 0.01 eV that the coupling takes from the gap in VASP's r²SCAN on this structure. That is only an estimate. The least direct gap with it is estimated in the same way. The coupling can't be added in our DFT code, since our PAW files with 4f electrons in the core are only scalar-relativistic."]}, "run_times": {"this_property": ["Our DFT code, HSE06 single point with band energies (3 atoms, 6×6×6 k-mesh, bands at 1 k-point): 18 s on 16 vCPUs (AMD EPYC)."]}}